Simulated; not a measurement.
{"fragment": "CH2C(CH)CH2", "formula": "C4H5", "face": "IrAl(110)", "about": "Part of a network of reactions for the thermal atomic layer deposition of IrAl on itself. The slab was cut from the crystal at rev-vdW-DF2's lattice (a = 3.006 Å), and is 6.5 Å thick, with its lowest 50% of atoms held and Al and Ir outermost. In rev-vdW-DF2 it had the lowest surface energy, by only 1 to 3%, of 8 endings of 5 low-index faces that aren't polar, each in its smallest cell, at chemical potentials midway between those of the film's equilibria with its two neighbouring solids. In rev-vdW-DF2's tests of this slab with Cl, CO and an adatom, a finer k-mesh than the energies' moved an energy of adsorption by up to 0.04 eV (2.2%), a wider cell (where the site was the same) by 0.02 eV (1.0%), and more held layers by 0.08 eV (4.1%), where the percentages are of those energies' mean size.", "method": "Plane-wave PAW DFT. rev-vdW-DF2 made the structures and vibrations, from starts that learned potentials proposed, and r²SCAN+rVV10, optB88-vdW and RPBE are single points on those structures. optB88-vdW is close kin to rev-vdW-DF2, so their agreement shows little, and RPBE has no dispersion, so it binds large fragments too weakly. A star marks what is adsorbed. Each fragment is alone in its cell on a clean face, where a film that grows is crowded and rough. Energies are electronic, with no zero-point energy unless they say so. The slab is Al32Ir32, with its lowest 32 atoms held, in a cell of 1.02 nm² by 22.5 Å, with a dipole correction. Its k-mesh is 2×2 shifted for structures and 3×3 for energies, which are extrapolated from a Gaussian smearing of 0.2 eV. Each energy had a search for lower electronic states. rev-vdW-DF2's also tested for a magnet, and the other methods have spin only where it found one. Free molecules and solids were relaxed in rev-vdW-DF2 too, in cells and meshes of their own, and each method has one cutoff for them and the slab. Atoms count as bonded within 1.22 times the sum of their covalent radii plus 0.1 Å, and hollows of different stacking aren't told apart. Wavenumbers are with the slab held still, so by the reduced mass the stretch of a bond to one of its atoms is too low, by up to about half where that atom is much the lighter.", "search": "The learned potential PET-MAD relaxed 112 starts, which were made by docking it at random sites. It then tried 64 changes to the lowest. Another learned potential relaxed 144 more starts. DFT relaxed 5 of the proposed structures.", "known_errors": ["Against 9 binding energies of H, O and small molecules on Ru, Rh and Ir, derived from measurements, the mean absolute error was 0.33 eV (29% of the mean size) in rev-vdW-DF2, 0.49 (43%) in r²SCAN+rVV10, 0.33 (29%) in optB88-vdW and 0.29 (25%) in RPBE. In rev-vdW-DF2, all of them were too strong. RPBE's error is mostly that of NH₃ and two alkanes, which it binds too weakly or not at all. In rev-vdW-DF2, 7 differences between them of over 0.2 eV (0.61 on average) were 25% off, and 100% had the right sign. So rev-vdW-DF2 missed our pass mark (0.2 eV and 25%, with differences under 50% off and 85% right in sign). Trends between faces are barely tested. No measured case had a halogen, a precursor or a large ligand, or was on Mo or a compound.", "A random 75 early fragments were searched again, about three times as hard and from another seed. In rev-vdW-DF2 that found a state over 0.1 eV lower (3% of a mean formation energy) in 6 of them, by at most 0.8 eV. The larger ones among them had had about 50 to 65 starts on PET-MAD, where later ones have 112."], "first_starts_that_became_something_else_on_PET-MAD": {"cyclo[C(CH2)CH2CH]*": 6, "cyclo[C(CH)CH2CH2]*": 4}, "formation_energy_eV": {"reaction": "4 CH4(g) → CH2C(CH)CH2* + 5.5 H2(g)", "rev-vdW-DF2": 4.1, "r²SCAN+rVV10": 4.44, "optB88-vdW": 4.18, "RPBE": 5.57, "range": "1.47 eV, 32% of their mean size (0.34 eV without RPBE)", "signs": "agree"}, "in_rev-vdW-DF2": {"bonded": "C to 1 Al and 1 Ir; C to 1 Ir (×3)", "bonds_to_the_slab_Å": {"C1–Al(s)": [1.98], "C1–Ir(s)": [2.24], "C3–Ir(s)": [2.21], "C4–Ir(s)": [2.27], "C7–Ir(s)": [2.18]}, "own_bonds_Å": {"C1–H2": 1.1, "C1–C3": 1.45, "C3–C4": 1.44, "C4–H5": 1.09, "C4–H6": 1.1, "C3–C7": 1.48, "C7–H8": 1.1, "C7–H9": 1.1}, "bader_charge_e": -0.96, "bader_charges_e": {"C1": -0.75, "H2": 0.01, "C3": -0.04, "C4": -0.17, "H5": 0.06, "H6": 0.03, "C7": -0.12, "H8": 0.02, "H9": 0.0}, "work_function_eV": {"clean": 5.22, "with_it": 4.62}, "d_band_centre_of_the_bonded_atoms_when_clean_eV": -1.69, "largest_move_of_a_slab_atom_Å": 0.23, "wavenumbers_cm-1": "128 158 246 340 381 401 461 561 624 723 785 816 865 942 979 1022 1041 1097 1285 1309 1426 1441 2949 2970 2994 3031 3088", "poses_and_their_eV_above_it_on_the_structures_mesh": [["C to 1 Al and 1 Ir; C to 1 Ir (×3)", 0.0], ["C to 1 Al and 2 Ir; C to 1 Al; C to 1 Ir (×2)", 0.06], ["C to 2 Al and 1 Ir; C to 1 Al and 1 Ir (×2); C to 1 Ir", 0.23], ["C to 1 Al and 1 Ir; C to 1 Al; C to 1 Ir (×2)", 0.28], ["C to 1 Al and 1 Ir (×3); C to 1 Ir", 0.3]], "structure_Å": "C1 0.00 0.00 1.54; H2 -0.20 -0.93 2.09; C3 -0.79 1.15 1.94; C4 -2.19 0.89 2.10; H5 -2.50 -0.08 2.49; H6 -2.86 1.72 2.36; C7 -0.17 2.50 1.97; H8 0.79 2.48 2.50; H9 -0.83 3.24 2.44; Al(s) 1.32 0.40 0.10; Ir(s) -1.52 0.49 -0.04; Ir(s) 0.19 2.90 -0.14"}, "run_times": ["a search for a fragment's poses with the learned potential PET-MAD (73 atoms): 330 s on 16 vCPUs (AMD EPYC).", "relaxations with a learned potential, and not DFT (73 atoms): 23 s on one shared H100.", "rev-vdW-DF2 relaxation of a slab, 6 runs (64 to 73 atoms): 18 to 179 s each on 16 vCPUs (AMD EPYC, Intel Xeon).", "rev-vdW-DF2 single point on a slab, with a search for lower electronic states, 4 runs (64 to 73 atoms): 18 to 519 s each on 16 vCPUs (AMD EPYC, Intel Xeon).", "r²SCAN+rVV10 single point on a slab, with a search for lower electronic states, 2 runs (64 to 73 atoms): 67 to 77 s each on 16 vCPUs (AMD EPYC).", "optB88-vdW single point on a slab, with a search for lower electronic states, 2 runs (64 to 73 atoms): 24 to 31 s each on 16 vCPUs (AMD EPYC).", "RPBE single point on a slab, with a search for lower electronic states, 2 runs (64 to 73 atoms): 18 to 26 s each on 16 vCPUs (AMD EPYC).", "rev-vdW-DF2 force constants of an adsorbate by finite differences in the DFT code, 2 runs (73 atoms): 188 to 235 s each on 16 vCPUs (AMD EPYC)."]}